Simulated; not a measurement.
{"formula": "Dy6Zn23", "space_group": "Fm-3m", "property": "plasma frequency and Fermi velocity", "method": {"name": "r²SCAN", "program": "Our DFT code and BoltzTraP2 26.3.1", "known_error": "In our tests on 28 metals, its plasma frequencies missed the measured ones by 13% in the median and were mostly too high, most of all in the magnets Fe and FeSn, at 1.7 and 2.6 times the measured."}, "notes": ["BoltzTraP2 interpolated the bands from 120 irreducible k-points. The sums over the Fermi surface are at 300 K, without spin–orbit coupling. The plasma frequency is Drude's, unscreened. All electrons are taken to have one mean free path λ, which isn't calculated. Correlations that make electrons heavier are left out.", "The remaining notes are on the crystal's structure and ground state.", "Dy is calculated as trivalent, with its 4f electrons held in the core, so their moment and levels are left out. Its PAW file is pslibrary's, regenerated with an added f projector that was set by agreement with VASP."], "values": {"plasma_frequency_eV": 3.18, "rms_fermi_velocity_1e5_m_per_s": 4.57, "resistivity_times_mean_free_path_1e-16_ohm_m2": 24.4}, "structure": {"cell": {"a": 12.531}, "sites": [["Dy", "24e", 0.2921, 0, 0], ["Zn", "4a", 0, 0, 0], ["Zn", "24d", 0, 0.25, 0.25], ["Zn", "32f", 0.1234, 0.1234, 0.1234], ["Zn", "32f", 0.3278, 0.3278, 0.3278]], "relaxed_in": "r²SCAN", "starting_structure": "a calculated one from the Materials Project"}, "ground_state": {"method": "r²SCAN", "program": "our DFT code", "energy_above_hull_meV_per_atom": 18, "magnetic_order_without_4f_moments": "none"}, "notes_on_the_results": {"notes": ["On their own k-mesh, these sums have 0.31 states per eV and atom at the Fermi level."]}, "run_times": {"this_property": ["Our DFT code, r²SCAN single point with band energies, 7 runs (29 atoms, 5×5×5 k-mesh): from 13 s (bands at 22 k-points) to 91 s (bands at 320 k-points) on 16 vCPUs (AMD EPYC), summing to 5.2 min.", "BoltzTraP2, band interpolation and Boltzmann transport, 4 runs (29 atoms): from 3 s (8 bands, 16 irreducible k-points) to 5 s (8 bands, 120 irreducible k-points) on 4 vCPUs (Intel Xeon), summing to 16 s.", "Together these used 85 vCPU-minutes."]}}